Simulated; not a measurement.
{"formula": "Co2Si(P2O7)2", "space_group": "C2/c", "property": "electronic permittivity and Born charges", "method": {"name": "HSE06 perturbation theory, with the ions held, on the structure from r²SCAN+U (U = 2.3 eV on Co), in its magnetic order", "program": "dft", "known_error": "In our tests of HSE06 on 15 magnetic insulators, beside four in which it gave no value or didn't finish, the electronic permittivity was typically 6% from the measured one, and no crystal's mean error was much over 10%, except in two compounds of Eu, whose values were 20 and 51% too high."}, "notes": ["The indices and the reflectance, at normal incidence, hold well below the gap and above the vibrations, and the polarisability is by Clausius and Mossotti's relation. A single permittivity is a mean over directions, and the single index and the reflectance follow from the mean electronic permittivity. The principal indices are listed lowest first, and the birefringence is their spread.", "Tensors have x along a and y in the plane of a and b, and a Born tensor is that of the atom at its site's listed position, with a row for each direction of the field. An element's sites are numbered in the structure's order.", "The structure's stability wasn't tested in HSE06.", "The remaining notes are on the crystal's structure and ground state.", "In our tests on oxides, the gap in r²SCAN with a U missed measured ones by 0.5 eV on average, and was about as often too wide as too narrow.", "r²SCAN+U can choose the wrong magnetic order, or give one to a crystal that really has none."], "structure": {"cell": {"a": 16.95, "b": 4.956, "c": 12.269, "beta": 103.25}, "sites": [["Co", "8f", 0.2466, 0.1489, 0.1305], ["Si", "4e", 0, 0.8418, 0.25], ["P", "8f", 0.1249, 0.3658, 0.6339], ["P", "8f", 0.1359, 0.1682, 0.414], ["O", "8f", 0.0445, 0.3488, 0.6762], ["O", "8f", 0.0644, 0.0321, 0.33], ["O", "8f", 0.094, 0.2194, 0.516], ["O", "8f", 0.1426, 0.3449, 0.1179], ["O", "8f", 0.1538, 0.4311, 0.3663], ["O", "8f", 0.1924, 0.1962, 0.7039], ["O", "8f", 0.2048, 0.0269, 0.953]], "relaxed_in": "r²SCAN+U (U = 2.3 eV on Co)", "starting_structure": "a measured one from the Crystallography Open Database"}, "values": {"electronic_permittivity": 2.63, "refractive_index": 1.62, "principal_refractive_indices": [1.61, 1.625, 1.632], "birefringence": 0.021, "reflectance_below_the_gap": 0.056, "electronic_polarisability_Å3_per_formula_unit": 21.1, "electronic_permittivity_tensor": [[2.6, 0, -0.01], [0, 2.66, 0], [-0.01, 0, 2.64]], "born_charges_e": [{"site": "Co", "mean": 2.31, "tensor": [[2.17, 0, -0.05], [-0.35, 2.49, -0.09], [-0.17, 0.08, 2.28]]}, {"site": "Si", "mean": 3.89, "tensor": [[4.62, 0, -0.01], [0, 3.35, 0], [0.47, 0, 3.7]]}, {"site": "P1", "mean": 3.73, "tensor": [[3.75, 0.12, -0.48], [0.29, 3.57, -0.03], [-0.06, 0.18, 3.87]]}, {"site": "P2", "mean": 3.8, "tensor": [[3.56, 0.42, 0.38], [-0.11, 3.84, 0.1], [0.01, 0.13, 3.99]]}, {"site": "O1", "mean": -1.82, "tensor": [[-2.81, -0.57, 0.82], [-0.52, -1.22, 0.3], [0.7, 0.3, -1.42]]}, {"site": "O2", "mean": -1.91, "tensor": [[-2.07, -0.84, -1.03], [-0.7, -1.61, -0.75], [-1.08, -0.88, -2.06]]}, {"site": "O3", "mean": -1.76, "tensor": [[-1.22, 0.12, 0.53], [0.15, -1.24, -0.62], [0.54, -0.68, -2.81]]}, {"site": "O4", "mean": -1.51, "tensor": [[-1.35, 0.54, 0.09], [0.57, -2.11, -0.08], [0.04, -0.03, -1.06]]}, {"site": "O5", "mean": -1.56, "tensor": [[-1.4, -0.62, 0.14], [-0.45, -2.0, 0.4], [0.17, 0.44, -1.3]]}, {"site": "O6", "mean": -1.6, "tensor": [[-1.43, 0.43, -0.2], [0.4, -1.59, 0.03], [-0.31, 0.06, -1.77]]}, {"site": "O7", "mean": -1.63, "tensor": [[-1.51, -0.56, -0.19], [-0.6, -1.8, -0.2], [-0.07, -0.12, -1.57]]}]}, "ground_state": {"method": "r²SCAN+U", "program": "dft", "energy_above_hull_meV_per_atom": 0, "magnetic_order": "antiferromagnetic"}, "run_times": {"this_property": ["HSE06 single point (42 atoms, 9 k-points, spin-polarised): 13 min on 16 vCPUs (AMD EPYC).", "HSE06 DFPT permittivity and Born charges with their ground state (42 atoms, 9 k-points, spin-polarised): 46 min on 32 vCPUs (AMD EPYC).", "Together these used 28 vCPU-hours."]}}